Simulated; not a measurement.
{"formula": "Ag5Sb", "space_group": "Amm2", "property": "Bader charges", "method": {"name": "r²SCAN, with Bader's analysis of the density", "program": "our DFT code", "known_error": "In our tests on over 100 crystals, our DFT code's and VASP's mean charges of an element differed by 0.01 e in the median, and by about 0.3 e at most, in perchlorates, where our DFT code's match a calculation with all the electrons."}, "notes": ["A Bader charge is not an oxidation state: in a salt it's usually smaller, and in an alloy it also counts how the atoms share the space.", "Our own script averages the atoms' charges, and gives any maximum of the density on a bond between two like atoms of a non-metal or metalloid to those atoms.", "Electrons between the atoms, as in an electride, count as an atom's unless the density has a maximum there.", "The values leave out spin–orbit coupling."], "caution": "The crystal's structure or ground state is in some doubt; see the notes after the results.", "structure": {"cell": {"a": 4.732, "b": 3.014, "c": 15.992}, "sites": [["Ag", "2a", 0, 0, 0], ["Ag", "2a", 0, 0, 0.3126], ["Ag", "2a", 0, 0, 0.6563], ["Ag", "2b", 0.5, 0, 0.2071], ["Ag", "2b", 0.5, 0, 0.5534], ["Sb", "2b", 0.5, 0, 0.8855]], "relaxed_in": "r²SCAN", "starting_structure": "a calculated one from the Alexandria database"}, "values": {"mean_charges_e": {"Ag": 0.0, "Sb": -0.01}, "mean_basin_volumes_Å3": {"Ag": 18.1, "Sb": 23.6}}, "ground_state": {"method": "r²SCAN", "program": "our DFT code", "energy_above_hull_meV_per_atom": 83, "magnetic_order": "none"}, "notes_on_the_results": {"notes": ["The remaining notes are on the crystal's structure and ground state.", "Another structure of this formula, one from Alexandria in space group Cmmm, lies 45 meV per atom below the crystal."]}, "run_times": {"this_property": ["Our DFT code, r²SCAN single point with Bader charges (6 atoms, 972 k-points): 56 s on 4 vCPUs (Intel Xeon)."]}}